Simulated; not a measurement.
{"formula": "Sc2MgGaN", "space_group": "P4/mmm", "property": "optical response and colour of a metal", "method": {"name": "r²SCAN", "program": "dft", "known_error": "In our tests on 21 metals, its reflectance near 633 nm missed the measured one by 4 percentage points in the median, but by 19 to 28 in copper, TiN and AuAl₂, and in an earlier test by 38 in VN."}, "notes": ["The spectrum is that of independent particles, without local fields or spin–orbit coupling. The free electrons' damping isn't calculated, but taken as 0.1 eV. The transitions between bands are smeared by 0.1 eV, and their lifetimes, which would smooth peaks and dips, are left out.", "A reflectance is a flat surface's at normal incidence, and the colour is that of its mirror reflection in daylight. They and ε are means over polarisations. The film is free-standing and has that mean ε, and the sunlight is AM1.5G. The sphere is far smaller than the wavelength, and a value for a range is a mean over photon energy.", "The lowest plasmon is taken as the first energy at which ε₁ rises through zero with an ε₂ under 2, or under 5 if that zero is sharp. The strongest peak of energy loss can lie far higher. Over 8 eV ε₁ often grazes zero, so the plasmon can be many eV wide, and another zero could have counted. Its energy hasn't been tested against measurement."], "values": {"unscreened_plasma_energy_of_free_electrons_eV": 1.28, "polarisation_of_plasmon_and_onset": "none, as they are those of the mean ε", "lowest_plasmon_eV": 13.84, "interband_onset_eV": null, "reflectance_percent": {"450 nm": 47, "550 nm": 46, "633 nm": 43, "650 nm": 43}, "permittivity_at_633_nm": {"ε1": 9.1, "ε2": 15}, "interband_ε2": {"0.5 eV": 34, "0.75 eV": 24, "1 eV": 16, "1.25 eV": 17, "1.5 eV": 16, "2 eV": 15, "3 eV": 14, "5 eV": 7.8}, "colour_CIELAB": {"L*": 73, "a*": -2, "b*": -2, "C*": 2}, "sunlight_absorbed_by_an_opaque_piece_percent": 54, "daylight_through_a_10_nm_film_percent": 27, "width_of_hyperbolic_range_eV": 0.0, "absorption_of_a_small_sphere_in_water_um2_per_um3": {"400 to 700 nm": 13, "700 to 1350 nm": 5.2}, "mean_interband_ε2_from_800_to_2500_nm": 20}, "structure": {"cell": {"a": 4.384, "c": 4.198}, "sites": [["Sc", "2e", 0, 0.5, 0.5], ["Mg", "1a", 0, 0, 0], ["Ga", "1c", 0.5, 0.5, 0], ["N", "1b", 0, 0, 0.5]], "relaxed_in": "r²SCAN", "starting_structure": "a calculated one from the Alexandria database"}, "ground_state": {"method": "r²SCAN", "program": "dft", "energy_above_hull_meV_per_atom": 78, "magnetic_order": "none"}, "notes_on_the_results": {"notes": ["The mean ε₁ first rises through zero at 0.10 eV, but with an ε₂ of 118 that is too damped to count as a plasmon. The lowest zero that is sharp, or has little loss, is the plasmon at 13.84 eV.", "The mean ε₂ of the transitions between bands is already over 1 at 0.3 eV, the lowest energy that is looked at, so no onset is given. A clear window, in which it stays under 1 just above the plasmon, is looked for only where the plasmon lies under 5 eV.", "At 633 nm, depending on the polarisation, it reflects 45% across c and 40% along c, a contrast of 6 points by the unrounded values.", "The absorption of a small sphere of it in water has no strong, clear peak between 0.5 and 5 eV, but rises to 60 μm² per μm³ by 5 eV. The sphere's plasmon needs ε₁ near −3.5 and a small ε₂.", "From 3.18 eV to 3.89 eV, ε₁ is negative for one polarisation and positive for another, and that is the widest of several such stretches. But to count as hyperbolic it has to be larger in size than ε₂ in both, and no such range is 0.05 eV wide. Within that stretch it comes nearest at 3.76 eV, where ε is 1.5 + 11i across c and −1.3 + 9.9i along c."]}, "run_times": {"this_property": ["r²SCAN single point with independent-particle optics (5 atoms, 686 k-points, 61 bands, k·p interpolation between the k-points): 29 s on 4 vCPUs (AMD EPYC)."]}}